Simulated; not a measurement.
{"formula": "Fe5IrPt4", "space_group": "Pmmm", "property": "magnetic ground state among collinear orders", "method": {"name": "r²SCAN", "program": "dft", "known_error": "On metals of V to Ni other than oxides and halides in our tests, it told rightly whether a magnet has a net moment or is an antiferromagnet in 82 of 96, made strong magnets' net moments 14% too large on average, and gave moments to 13 of 22 that have no magnetic order. Its competing phases and elements may have used any of our builds. Put on one zero, their energies agreed within 0.13 meV per atom in nine of ten, but about one magnetic run in fifty ended in another state."}, "notes": ["The moments are spins alone, and a site's is that within a sphere whose radius is about 0.4 of its atom's shortest bond.", "A label such as Fe1 counts that element's sites, in the structure's order.", "The values with spin–orbit coupling rest on a further run, with no atom moved and the spins started along c. All the others leave it out.", "r²SCAN puts the magnetic metals Cr, Fe and Co too low in energy beside many of their compounds, so one that has been made can seem unstable, most of all where that element is among its competing phases.", "Plain r²SCAN's moments in the antiferromagnetic metals that we tested were about right where the measured ones are large, but 1 to 2 μB too high where those are about 2 μB or less. Plain r²SCAN also gives moments, small or large, to many metals that have no magnetic order."], "caution": "Some of these results are doubtful; see the notes after them.", "structure": {"cell": {"a": 2.779, "b": 3.572, "c": 13.903}, "sites": [["Fe", "1a", 0, 0, 0], ["Fe", "2q", 0, 0, 0.2018], ["Fe", "2q", 0, 0, 0.4048], ["Ir", "1h", 0.5, 0.5, 0.5], ["Pt", "2t", 0.5, 0.5, 0.1004], ["Pt", "2t", 0.5, 0.5, 0.301]], "relaxed_in": "r²SCAN", "starting_structure": "a calculated one from the Alexandria database"}, "values": {"magnetic_order": "antiferromagnetic", "kind_of_order_is_decided_in_this_method": true, "net_moment_μB_per_formula_unit": 0.0, "site_moments_μB": {"Fe1": [3.34, -3.34], "Fe2": [3.35, -3.35], "Fe3": [3.27, -3.27]}, "with_spin_orbit": {"sizes_of_spin_moments_μB": {"Fe": 3.31}}, "without_it_on_the_same_k_points": {"sizes_of_spin_moments_μB": {"Fe": 3.32}}, "list_of_orders": [{"order": "the ground state's order (spins opposed in all of the Fe3–Fe3 pairs at 2.65 Å, all of the Fe1–Fe1 pairs at 2.75 Å and all of the Fe2–Fe3 pairs at 2.79 Å)", "energy_meV_per_magnetic_atom": -34}, {"order": "spins opposed in none of the Fe3–Fe3 pairs at 2.65 Å, all of the Fe1–Fe1 pairs at 2.75 Å and none of the Fe2–Fe3 pairs at 2.79 Å", "energy_meV_per_magnetic_atom": -29}, {"order": "spins opposed in all of the Fe3–Fe3 pairs at 2.65 Å, none of the Fe1–Fe1 pairs at 2.75 Å and none of the Fe2–Fe3 pairs at 2.79 Å", "energy_meV_per_magnetic_atom": -22}, {"order": "parallel spins", "energy_meV_per_magnetic_atom": 0}]}, "ground_state": {"method": "r²SCAN", "program": "dft", "energy_above_hull_meV_per_atom": 12}, "notes_on_the_results": {"notes": ["By their coarse meshes of k-points, the list's energies can be several meV off.", "Spins are opposed in all of the Fe3–Fe3 pairs at 2.65 Å and in all of the Fe1–Fe1 pairs at 2.78 Å.", "This is the lowest state found from 40 collinear starts. The list's distances and energies, per Fe, are from rougher runs with fewer k-points, on the structure relaxed from parallel spins. With the two compared states relaxed and with the full k-points, this state lies 49 meV per Fe below parallel spins. The list leaves out further states, from −19.8 up."]}}